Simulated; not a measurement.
{"series": "The residual resistivity of amorphous Ru–W–C with about 10 at.% C", "what_changes": "the share of W, in place of Ru", "about": "These values are gathered from the members' own records, and the series may have further members that aren't given here. A pair of members is compared in the methods that have both. The methods disagree on it if two put it in opposite orders, each by more than any stated margin, and it's otherwise too close to tell if one is within that margin. Signs are counted likewise. A percentage is null where the mean size is within the margin. Agreement between methods doesn't show that they're right.", "quantities": [{"quantity": "the residual resistivity, in µΩ·cm", "methods_and_checks": ["The Kubo–Greenwood formula on plane-wave DFT in VASP, with our own extrapolation from an added scattering rate η to none, in three glasses of about 140 atoms that a learned potential quenched, with their atoms at rest after relaxations by a learned potential and then PBEsol. The cells' scatter leaves a value unsure by several per cent or more, in all the methods alike, so close members' order is unsure. We haven't tested the size of the glass's cell, or the speed of its quench. This method missed its lab check on glasses. r²SCAN (or PBEsol, for one with moments) was off by a factor of 1.5 on average, where our limit for passing is 1.35, against the measured resistivities of 14 amorphous alloys of transition metals with Si, Al or N. It was too low for 12 of them, and sevenfold too low for the richest in Si. It also put two of Ti with Si in the wrong order, among three pairs that differ only in composition. All were of two elements, only one had N, and none had Cu, Ru, Rh, Ir, B, C, O or two transition metals."], "members": [{"member": "17.9 at.% W", "note": "A glass has some crystalline order, by its bonds' orientations or its Bragg peaks.", "r²SCAN": 111.0, "PBEsol": 108.0, "LDA": 107.0}, {"member": "35.7 at.% W", "r²SCAN": 128.0, "PBEsol": 123.0, "LDA": 121.0}, {"member": "54.3 at.% W", "r²SCAN": 136.0, "PBEsol": 130.0, "LDA": 127.0}], "agreement": {"margin": 10.0, "all methods": {"on_each_member's_sign": {"agree": 3, "disagree": 0}, "on_each_pair's_order": {"agree": 2, "disagree": 0, "too_close_to_tell": 1}}, "PBEsol against r²SCAN": {"on_each_member's_sign": {"agree": 3, "disagree": 0}, "on_each_pair's_order": {"agree": 2, "disagree": 0, "too_close_to_tell": 1}, "mean_difference": -4.67, "mean_absolute_difference_as_percent_of_the_mean_size": 3.7, "mean_absolute_difference_in_changes_between_members_as_percent_of_their_mean_size": 12.0}, "LDA against r²SCAN": {"on_each_member's_sign": {"agree": 3, "disagree": 0}, "on_each_pair's_order": {"agree": 2, "disagree": 0, "too_close_to_tell": 1}, "mean_difference": -6.67, "mean_absolute_difference_as_percent_of_the_mean_size": 5.3, "mean_absolute_difference_in_changes_between_members_as_percent_of_their_mean_size": 20.0}}}]}